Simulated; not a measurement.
{"formula": "Ba2Cu3GaSn4", "space_group": "P-4m2", "property": "electric field gradients and quadrupole couplings", "method": {"name": "r²SCAN", "program": "dft", "known_error": "In our tests on 74 crystals, 83 quadrupole couplings of various elements lay typically 10% from the measured ones, and within 25% four times in five, though small ones can be far off."}, "notes": ["The gradients are for atoms at rest. Vzz is the tensor's principal value of largest size. A coupling is the size of eQVzz/h, for the isotope's tabulated quadrupole moment Q (Stone, IAEA, INDC(NDS)-0833, 2021). A site's number counts its element's sites in the structure's order.", "Spin–orbit coupling is left out, which can move the gradients at and beside Sn. In our tests it moved some heavy elements' by next to nothing, and Bi's in Bi₂Se₃ by over half."], "caution": "Some of these results are doubtful; see the notes after them.", "values": {"sites": {"Ba": {"Vzz_1e21_V_per_m2": -4.36, "asymmetry": 1.0, "isotope": "137Ba", "quadrupole_coupling_size_MHz": 24.9, "highest_NQR_line_MHz": 14.4}, "Cu1": {"Vzz_1e21_V_per_m2": -2.28, "asymmetry": 0.0, "Vzz_axis": "along c", "isotope": "63Cu", "quadrupole_coupling_size_MHz": 12.1, "highest_NQR_line_MHz": 6.06}, "Cu2": {"Vzz_1e21_V_per_m2": -1.1, "asymmetry": 0.04, "Vzz_axis": "along c (towards a neighbouring Sn)", "isotope": "63Cu", "quadrupole_coupling_size_MHz": 5.87, "highest_NQR_line_MHz": 2.93}, "Ga": {"Vzz_1e21_V_per_m2": -4.21, "asymmetry": 0.0, "isotope": "69Ga", "quadrupole_coupling_size_MHz": 17.4, "highest_NQR_line_MHz": 8.71}, "Sn1": {"Vzz_1e21_V_per_m2": -18.6, "asymmetry": 0.0}, "Sn2": {"Vzz_1e21_V_per_m2": -18.2, "asymmetry": 0.0}, "Sn3": {"Vzz_1e21_V_per_m2": 7.34, "asymmetry": 0.51}}}, "structure": {"cell": {"a": 4.645, "c": 11.161}, "sites": [["Ba", "2g", 0, 0.5, 0.2458], ["Cu", "1a", 0, 0, 0], ["Cu", "2g", 0, 0.5, 0.6274], ["Ga", "1b", 0.5, 0.5, 0], ["Sn", "1c", 0.5, 0.5, 0.5], ["Sn", "1d", 0, 0, 0.5], ["Sn", "2g", 0, 0.5, 0.8668]], "relaxed_in": "r²SCAN", "starting_structure": "a calculated one from the Alexandria database"}, "ground_state": {"method": "r²SCAN", "program": "dft", "energy_above_hull_meV_per_atom": 65, "magnetic_order": "none"}, "notes_on_the_results": {"notes": ["By Löwdin's projections, Cu1's d orbitals hold 9.76 electrons, and dxy + dx²−y² − (dxz + dyz)/2 − dz² is 0.00, with z along the axis of Vzz; Cu2's d orbitals hold 9.74 electrons, and dxy + dx²−y² − (dxz + dyz)/2 − dz² is −0.01, with z along the axis of Vzz. These counts move charge from anions to cations, so they compare only between sites with like neighbours, and to about 0.03 electron. A positive imbalance makes Vzz more positive, but uneven p orbitals, which aren't counted, often outweigh it.", "At Ba, Ga, Sn1, Sn2 and Sn3, a coarser mesh of k-points may change the gradient by up to a quarter, or by 0.04 × 10²¹ V/m² where it is small.", "Where the asymmetry is near 1, Vzz's sign and axis say little."]}, "run_times": {"this_property": ["r²SCAN single point with electric field gradients (10 atoms, 1,620 k-points): 33 s on 16 vCPUs (AMD EPYC).", "r²SCAN single point with electric field gradients (10 atoms, 768 k-points): 77 s on 4 vCPUs (AMD EPYC).", "r²SCAN single point (10 atoms, 384 k-points): 58 s on 4 vCPUs (AMD EPYC).", "Together these used 18 vCPU-minutes."]}}